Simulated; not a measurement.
{"property": "capture of carriers at a defect's level", "host": "β-Ga₂O₃", "formula": "Ga2O3", "space_group": "C2/m", "defect": "Ca on a site of Ga next to N on a site of O", "symbol": "Ca_Ga–N_O", "level": "(+3/+2)", "lies_on": "site 1 of O's 3 kinds (3 Ga at a mean 1.91 Å in the crystal) and site 2 of Ga's 2 kinds (6 O at a mean 2.00 Å in the crystal)", "series": ["Capture at the levels of Ca_Ga–N_O in β-Ga₂O₃", "Capture at the (+3/+2) level of Ca_Ga in β-Ga₂O₃, alone and with a neighbouring defect", "Capture at the (+3/+2) level of N_O in β-Ga₂O₃, alone and with a neighbouring defect"], "method": "Every value is calculated by DFT, and not measured, in our plane-wave PAW DFT code. Each is under its method's name: the screened hybrid HSE06; DD-r²SCAN, which is r²SCAN with a share of 1/ε∞ = 0.265 of unscreened exact exchange; the middle-range hybrid HISS; or plain r²SCAN, whose gap is too narrow. The cell has 170 sites, on r²SCAN's lattice, with one mean-value k-point and smooth cutoffs centred on 510 eV (HSE06 and HISS) and 540 eV (DD-r²SCAN and r²SCAN). Each charge's start came from a search of many sites, shapes and spins in r²SCAN and HSE06, on an earlier build. HSE06 relaxed those starts. To find two states that a downhill path joins, one charge's structure is then given the other charge and relaxed. Each method relaxed both states at those spins, and followed each along the line through the minima, with closed shells kept unpolarised. Lower electronic states were searched for at both minima's structures, and not at the other points. The points take a looser SCF tolerance than the default, which moved a test's energy by under 0.2 meV. Where the carrier leaves its orbital on the defect, the difference of the two curves is extended as a straight line. Levels have Kumagai and Oba's correction (Phys. Rev. B 89, 195205), and count from that method's own band edges. The ions beyond the cell are added, as a second vibration that a point charge displaces, to the relaxation energies, Huang–Rhys factors, light, barriers and cross-sections. Cross-sections follow Alkauskas, Yan and Van de Walle (Phys. Rev. B 90, 075202), on each method's anharmonic curves. All take HSE06's electron–phonon coupling with the bands within 26 meV of the edge, uncorrected for the cell's charge, and a point charge's Sommerfeld factor at HSE06's harmonic mean mass. That analysis is by our own code. There is no spin–orbit coupling, dispersion term, vibrational entropy or narrowing of the gap by vibrations.", "lab_check": {"result": "This kind missed most of the marks that were set before it was compared with measurements. Only its levels passed. The figures are HSE06's, mostly for Si, Ge and GaN, and no gate oxide or silicon nitride was checked.", "levels": "Passed in HSE06 and DD-r²SCAN, and missed in the other two. 55 of 57 were found, and missed by 0.13 eV on average (10% of the gap), and by up to 0.67. DD-r²SCAN's missed by 0.13, HISS's by 0.18 and r²SCAN's by 0.28. Differences within a host missed by 0.14 eV, which is 90% of their mean size, though those over 0.2 eV had the right sign in 93% of pairs. The only three in oxides (Ga₂O₃ and ZnO) were all about 0.4 eV too shallow (34 to 71% of their depth). HSE06's gaps of GaN and AlN are 8% too narrow, and the other hybrids' 5 to 16% too wide. Oxides' gaps may be further off.", "relaxation_energies": "Missed. 20 were too large by 0.17 eV on average (53% of the measured mean), as an offset and not a factor, and the other hybrids' were larger still. In GaN about 0.07 eV of that comes from how the measured ones are defined. Changes within a host were good to 28%, and those over 0.1 eV had the right sign in 96% of pairs. Ten phonon energies were 37% too low, largely as they leave out the ions beyond the cell.", "light": "Missed. All 16 energies were too low, by 0.45 eV on average (17%; DD-r²SCAN's missed by 12% and HISS's by 11%) and by up to 1.3 in ZnO, though changes over 0.2 eV within a host all had the right sign. Ten widths in GaN were within 11% on average, but their order was unreliable.", "cross_sections": "Missed badly. 30 of 44 got a value. The 16 that release under three times their relaxation energy were off by a median factor of 10, and by up to 10⁵. The other 14 were off by a median factor of about 6,000, and by up to 10¹⁰ or more, nearly all too low, as were all 7 at attractive centres.", "barriers": "Missed. The cross-sections' own had a value for only 11, which missed by 0.02 eV on average, or as much as their size. Of the 16 classical barriers on the curves, 8 were under 0.1 eV, and the rest were 0.12 to 2.3 eV. So a high barrier or a small cross-section here doesn't show that the real capture is slow."}, "known_error": "A random sample, of 69 levels of 25 defects, was repeated in HSE06 in a cell about twice as large, at one k-point. In gaps over 2 eV the levels moved by 0.3% of the gap on average, the relaxation energies by 1.5% of their mean and the barriers by 5% of theirs. In narrower gaps those were 1.3%, 7% and 27%, the last mostly in a few cases. Cross-sections typically moved under twofold, but at worst by over 10⁵ (in Ge). By the later, fuller set of those repeats, about one in nine distances between the minima, and one in seven Huang–Rhys factors, moved by 10% or more. Searching 26 crossings in all coordinates changed their barriers by about 20% of their mean, and lowered 5 by over 0.1 eV. In a small cell, VASP's HSE06 repeated 172 sums of the two relaxation energies to 0.3% of their mean in the wider gaps, and to 0.5% in the narrower. In one more it ended in another electronic state, and was 55% higher. A barrier that rests on an extended curve is rough. Searching 61 defects again, with three times the random moves, found a lower state at 7 of their 183 stable charges (4%).", "definitions": "Q is the mass-weighted distance along the straight line from the higher charge's minimum (x = 0) to the lower's (x = 1). A charge's relaxation energy is its energy at the other's structure above its own minimum. Its phonon energy is from the cell's curvature along Q about that minimum, and its Huang–Rhys factor counts the phonons in its relaxation. A barrier on the curves is the least classical energy at which the two states meet, with the carrier at its band's edge. Tunnelling or a crossing off the line can make a real activation energy far lower, and a repulsive centre's field adds to it. Marcus's is (released − λ)²/4λ, for the mean relaxation energy λ, where the two are within twofold. A capture is inverted if it releases more than the final charge's relaxation energy. Light's energies are vertical ones, between the level and that band's edge. They're given where they lie in the gap and both charges keep the carrier on the defect, and don't show that it glows. A width is at half height, for a Gaussian. It takes one vibration along the line for all those in the cell, and so is narrower than they would give wherever soft and stiff ones both take part. A cross-section is for direct capture by many phonons alone, into one final structure, and is the coefficient over √(3kT/m), with the density-of-states mass. It leaves out capture through excited or hydrogen-like states, other vibrations, Auger capture and light, so a real one can be far larger. The carrier is taken to be in its band, though many oxides trap holes by themselves. A host's atom between the sites, with an empty site beside it, has sometimes just swung aside by about 1 Å, with its bonds whole. A small v is a vacancy.", "notes_with_values_in_HSE06_unless_they_name_another_method": ["In this host HSE06 traps a hole with no defect, about 0.24 eV from its band's edge. So a defect binds one only by as much as its level is deeper than that.", "Some of these results are doubtful; see the notes after them."], "band_gap_eV": {"HSE06": 4.21, "DD-r²SCAN": 5.54, "HISS": 5.39, "r²SCAN": 3.02}, "level_above_valence_band_eV": {"HSE06": 1.25, "DD-r²SCAN": 2.0, "HISS": 1.95, "r²SCAN": 0.37}, "distance_between_the_minima_u½Å": {"HSE06": 3.11, "DD-r²SCAN": 3.2, "HISS": 3.1, "r²SCAN": 3.21}, "longest_move_of_an_atom_Å": {"HSE06": 0.3, "DD-r²SCAN": 0.31, "HISS": 0.3, "r²SCAN": 0.29}, "part_of_each_relaxation_energy_from_ions_beyond_the_cell_eV": 0.3, "states": [{"charge": 3, "net_spin_μB": 1, "structure_in_HSE06": "One Ca lies on a 6-fold site of Ga, with 5 O at 2.13 to 2.33 Å. One N lies between the sites, with 2 O at 1.32 to 1.35 Å and 1 Ga at 2.24 Å. A 3-fold site of O is empty, 1.86 Å from the Ca and 1.57 Å from the N. Those two atoms are 3.39 Å apart. Of the host's other atoms, these have drawn apart: Ga–O from 1.94 to 3.06 Å and Ga–O from 1.94 to 2.62 Å.", "relaxation_is_a_rough_one_from_an_extended_curve_in": "r²SCAN", "relaxation_energy_eV": {"HSE06": 1.63, "DD-r²SCAN": 1.75, "HISS": 1.77, "r²SCAN": 1.34}, "phonon_energy_meV": {"HSE06": 33, "DD-r²SCAN": 33, "HISS": 34, "r²SCAN": 30}, "Huang_Rhys_factor": {"HSE06": 45.0, "DD-r²SCAN": 48.0, "HISS": 47.0, "r²SCAN": 38.0}}, {"charge": 2, "net_spin_μB": 0, "structure_in_HSE06": "One Ca lies on a 6-fold site of Ga, with 5 O at 2.15 to 2.34 Å. One N lies between the sites, with 2 O at 1.42 to 1.45 Å and 1 Ga at 2.02 Å. A 3-fold site of O is empty, 1.79 Å from the Ca and 1.28 Å from the N. Those two atoms are 3.03 Å apart. Of the host's other atoms, these have drawn apart: Ga–O from 1.94 to 3.02 Å and Ga–O from 1.94 to 2.73 Å.", "relaxation_energy_eV": {"HSE06": 1.71, "DD-r²SCAN": 1.8, "HISS": 1.8, "r²SCAN": 1.64}, "phonon_energy_meV": {"HSE06": 38, "DD-r²SCAN": 38, "HISS": 39, "r²SCAN": 36}, "Huang_Rhys_factor": {"HSE06": 41.0, "DD-r²SCAN": 43.0, "HISS": 42.0, "r²SCAN": 41.0}}], "electron_capture": {"reaction": "Ca_Ga–N_O(+3) + e⁻ → Ca_Ga–N_O(+2)", "centre": "attractive", "energy_released_eV": {"HSE06": 2.96, "DD-r²SCAN": 3.54, "HISS": 3.44, "r²SCAN": 2.65}, "Marcus's_barrier_eV": {"HSE06": 0.25, "DD-r²SCAN": 0.44, "HISS": 0.38, "r²SCAN": 0.23}, "emitted_light_eV": {"HSE06": 1.25, "DD-r²SCAN": 1.74, "HISS": 1.63, "r²SCAN": 1.01}, "its_width_at_0_K_eV": {"HSE06": 0.61, "DD-r²SCAN": 0.62, "HISS": 0.63, "r²SCAN": 0.59}, "absorbed_light_that_frees_the_carrier_eV": {"DD-r²SCAN": 5.29, "HISS": 5.21}, "doubts_on_the_cross_section": "An attractive centre often captures much faster through its hydrogen-like states.", "direct_multiphonon_cross_section_at_300_K_cm²": {"HSE06": 9.3e-18, "DD-r²SCAN": 3.4e-20, "HISS": 1.7e-19, "r²SCAN": 7.3e-17}, "its_range_among_the_hybrids_in_decades": 2.4, "in_HSE06": {"coupling_eV_per_u½Å": 0.0059, "coupling_taken_at": "Ca_Ga–N_O(+2)", "Sommerfeld_factor_at_300_K": 23.0, "coefficient_at_300_K_cm³_per_s": 2.1e-10, "cross_section_cm²": {"150 K": 3e-18, "450 K": 2.7e-17}, "its_activation_energy_near_300_K_eV": 0.06}}, "hole_capture": {"reaction": "Ca_Ga–N_O(+2) + h⁺ → Ca_Ga–N_O(+3)", "centre": "repulsive", "energy_released_eV": {"HSE06": 1.25, "DD-r²SCAN": 2.0, "HISS": 1.95, "r²SCAN": 0.37}, "barrier_rests_on_an_extended_curve_in": "DD-r²SCAN", "barrier_on_the_curves_eV": {"HSE06": 0.03, "DD-r²SCAN": 0.01, "HISS": 0.01}, "Marcus's_barrier_eV": {"HSE06": 0.03, "DD-r²SCAN": 0.01, "HISS": 0.0, "r²SCAN": 0.21}, "emitted_light_eV": {"DD-r²SCAN": 0.25, "HISS": 0.18}, "absorbed_light_that_frees_the_carrier_eV": {"HSE06": 2.96, "DD-r²SCAN": 3.8, "HISS": 3.76, "r²SCAN": 2.01}, "doubts_on_the_cross_section": "A point charge overstates the repulsion of so heavy or weakly screened a carrier.", "direct_multiphonon_cross_section_at_300_K_cm²": {"HSE06": "under 1e-24", "DD-r²SCAN": "under 1e-24", "HISS": "under 1e-24", "r²SCAN": "under 1e-24"}, "in_HSE06": {"coupling_eV_per_u½Å": 0.0031, "coupling_taken_at": "Ca_Ga–N_O(+3)", "Sommerfeld_factor_at_300_K": 2.8e-09}}, "agreement_between_methods": {"the_level_lies": {"in the gap's lower half": "HSE06, DD-r²SCAN, HISS and r²SCAN"}, "the_lower_barrier_on_the_curves_is": {"the hole's": "HSE06, DD-r²SCAN and HISS", "neither, within 0.05 eV or both too high": "r²SCAN"}, "the_electron's_capture_is": {"inverted": "HSE06, DD-r²SCAN, HISS and r²SCAN"}, "the_hole's_capture_is": {"not inverted": "HSE06 and r²SCAN", "inverted": "DD-r²SCAN and HISS"}, "range_of_λ_among_the_hybrids_as_percent_of_its_mean": 7}, "atoms_in_HSE06": {"orbital_that_takes_the_carrier": "By Löwdin's projections at x = 0.5 and one k-point, which can make like atoms differ, it has 56% on N1 (mostly p), 14% on O1 (mostly p) and 10% on O2 (mostly p), and 1% on the half of the atoms that is furthest from the defect.", "bonds_and_near_distances_that_change_most_Å_from_+3_to_+2": ["Ca1–N1 3.391 → 3.033", "Ga2–N1 2.723 → 2.400", "Ga1–N1 2.241 → 2.020", "Ga2–O2 2.151 → 2.006", "O1–N1 1.322 → 1.423", "O2–N1 1.350 → 1.450"], "columns": "atom | place at x = 0, in Å from the defect's middle | move to x = 1, in Å | moments at x = 0 and 1, in μB | Bader charges likewise", "nearest_atoms": ["Ca1 | -0.49 1.40 0.92 | 0.04 -0.05 -0.04 | 0.01 0.00 | 1.59 1.59", "N1 | 0.62 -1.28 -0.83 | -0.14 0.18 0.19 | 0.56 0.00 | 0.15 -0.26", "O1 | 1.92 -1.41 -1.02 | -0.07 0.12 0.03 | 0.17 0.00 | -0.81 -0.90", "O2 | 0.10 -2.44 -0.37 | -0.08 -0.01 0.00 | 0.14 0.00 | -0.82 -0.91", "O3 | -2.62 1.38 0.71 | 0.02 0.00 0.00 | 0.00 0.00 | -1.36 -1.36", "O4 | 0.04 3.18 -0.20 | -0.01 -0.01 -0.01 | 0.00 0.00 | -1.36 -1.36", "O5 | 1.56 1.32 1.82 | 0.01 0.01 0.01 | 0.00 0.00 | -1.37 -1.37", "Ga1 | -0.67 -0.16 -2.29 | 0.08 -0.07 0.17 | 0.01 0.00 | 1.94 1.91", "O6 | -0.63 3.04 2.52 | 0.00 -0.01 -0.01 | 0.00 0.00 | -1.35 -1.35", "O7 | -0.66 -0.23 2.57 | 0.02 -0.03 -0.02 | 0.00 0.00 | -1.34 -1.35", "Ga2 | -0.68 -1.75 1.51 | 0.09 0.01 -0.11 | 0.01 0.00 | 2.00 2.02"]}, "curves_in_HSE06": {"columns": "x | Q in u½Å | the cell's energy in eV above its own minimum, of Ca_Ga–N_O(+3) | of Ca_Ga–N_O(+2). Brackets mark a point that the curve leaves out, as one charge's electrons are changing their state there or before it, and a dash one that wasn't obtained.", "points": ["-1.64 | -5.10 | 2.568 | –", "-1.15 | -3.58 | 1.368 | (4.623)", "-0.72 | -2.24 | 0.576 | 3.466", "-0.33 | -1.03 | 0.128 | 2.319", "0.00 | 0.00 | 0.000 | 1.411", "0.25 | 0.78 | 0.080 | 0.832", "0.50 | 1.55 | 0.326 | 0.386", "0.75 | 2.33 | 0.748 | 0.100", "1.00 | 3.11 | 1.336 | 0.000", "1.30 | 4.04 | (1.920) | 0.152", "1.59 | 4.94 | – | 0.610", "1.88 | 5.86 | – | 1.407", "2.19 | 6.81 | – | 2.604"]}, "host_crystal": {"primitive_cell_Å": ["0.0000 3.0398 0.0000", "-1.3888 0.0000 5.6410", "6.1283 -1.5199 0.0022"], "supercell_matrix": [[-2, -2, -1], [-4, 1, 0], [1, -1, -2]], "nearest_image_Å": 12.6, "means_over_directions_in_r²SCAN": {"optical_permittivity": 3.78, "static_permittivity": 11.0, "mean_longitudinal_optical_phonon_meV": 80}, "masses_of_one_band_and_valley_in_HSE06": {"electron": {"density_of_states": 0.27, "harmonic_mean": 0.27}, "hole": {"density_of_states": 3.7, "harmonic_mean": 3.6}}}, "notes_on_the_results": {"notes_with_values_in_HSE06_unless_they_name_another_method": ["In Ca_Ga–N_O(+3), N has left its site.", "In Ca_Ga–N_O(+2), N has left its site.", "Ca_Ga–N_O(+2) is never the lowest charge if another defect of the same atoms counts at +1 (a negative U), by at least 0.07 eV: +3 and +1 are equal at 1.19 eV from the valence band's edge.", "In the search for starts Ca_Ga–N_O(+2) had another spin within 0.1 eV, so its spin is undecided.", "In r²SCAN the search's lowest Ca_Ga–N_O(+2) had a net spin of 2 μB, but that method's values here are at HSE06's spin.", "In HISS the charge correction of Ca_Ga–N_O(+3) is large or fits poorly, so the level is less sure."]}, "run_times": ["HSE06 relaxation and search for lower electronic states in our DFT code, 3 runs (170 atoms): 22 to 27 s each on one H100.", "HSE06 in our DFT code: both charges' relaxations, the points of both curves, and the searches for lower electronic states (170 atoms): 174 s on one H100.", "HSE06 relaxation of the perfect supercell, and band edges in the primitive cell, in our DFT code (170 atoms): 19 s on one H200.", "HSE06 electron–phonon couplings with the band edges in our DFT code (170 atoms): 180 s on one H100.", "DD-r²SCAN in our DFT code: both charges' relaxations, the points of both curves, and the searches for lower electronic states (170 atoms): 237 s on one H100.", "DD-r²SCAN relaxation of the perfect supercell, and band edges in the primitive cell, in our DFT code (170 atoms): 17 s on one H200.", "HISS in our DFT code: both charges' relaxations, the points of both curves, and the searches for lower electronic states (170 atoms): 274 s on one H100.", "HISS relaxation of the perfect supercell, and band edges in the primitive cell, in our DFT code (170 atoms): 51 s on one H200.", "r²SCAN in our DFT code: both charges' relaxations, the points of both curves, and the searches for lower electronic states (170 atoms): 1,121 s on 32 vCPUs (AMD EPYC 9755).", "r²SCAN relaxation of the perfect supercell, and band edges in the primitive cell, in our DFT code (170 atoms): 20 s on 32 vCPUs (AMD EPYC)."]}